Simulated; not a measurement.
{"formula": "Er", "space_group": "P6_3/mmc", "property": "the elastic constants, and the bulk, shear and Young's moduli", "method": {"name": "small strains, starting from the crystal as relaxed in vdW-DF2", "program": "VASP 6.6.1", "run_in": "vdW-DF2", "as_run": ["VASP strained the relaxed crystal, in vdW-DF2."], "in_general": "The cell is strained slightly along each independent direction, its atoms are relaxed, and the elastic constants are read from the stresses, in the ground state's own method and magnetic order. The moduli are Hill's means for a dense polycrystal at 0 K. They say how a perfect crystal gives at first, and nothing of when it yields or breaks. Our DFT code, VASP or ABINIT gives the forces and stresses, and our own scripts fit the constants to them. Outside our DFT code they also relax the atoms, and they correct VASP's stress for its cutoff.", "caveats": ["Our PAW files hold the 4f electrons of Er in the core, as those of a trivalent ion, so its 4f moments and levels are left out unless a method treats that shell by name."]}, "notes": ["VASP strained the relaxed crystal, in vdW-DF2."], "values": {"bulk_modulus_in_GPa": 45, "shear_modulus_in_GPa": 27, "Young's_modulus_in_GPa": 68}, "structure": {"cell": {"a": 3.623, "c": 5.634}, "sites": [["Er", "2c", "1/3", "2/3", 0.25]], "relaxed_in": "vdW-DF2", "starting_structure": "a measured one from the Crystallography Open Database"}, "notes_on_the_results": {"notes": ["Elastic constants in GPa (atoms relaxed under strains of about 2%, x along a and y in the plane of a and b): C₁₁ = 81.1, C₁₂ = 26.8, C₁₃ = 25.2, C₃₃ = 86.7, C₄₄ = 26.4.", "A polycrystal, by Hill's mean: bulk modulus 44.8 GPa, shear modulus 27.4 GPa, Young's modulus 68.3 GPa, Poisson's ratio 0.25."]}, "run_times": {"this_calculation": ["The learned potential PET-OMat, finite-difference Hessian to precondition DFT's relaxation, 4 runs (2 atoms): 1 to 13 s each on 4 vCPUs, summing to 24 s.", "VASP, vdW-DF2 relaxation in a fixed cell for the elastic constants, 4 runs (2 atoms, 7,935 k-points): from 79 s (1 step) to 7.0 min (3 steps) on 16 vCPUs, summing to 17 min.", "Together these used 4.4 vCPU-hours."]}}